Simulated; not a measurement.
{"formula": "AgTcF6", "space_group": "R-3", "property": "band gap", "method": {"name": "HSE06, without phonons or spin–orbit coupling", "program": "dft", "known_error": "In our one test on a magnet of a 4d or 5d metal HSE06's gap was about 2 eV wider than the measured one, and in 44 magnetic insulators of 3d metals it missed by 0.7 eV on average."}, "notes": ["The least direct gap is taken within one spin.", "Coordinates of k are in the reciprocal axes of the conventional cell.", "The remaining notes are on the crystal's structure and ground state.", "Without a U, r²SCAN can turn an insulating oxide or halide with moments into a metal.", "r²SCAN can give a metal moments that are too large, or that the real one lacks, and can choose the wrong order."], "caution": "Some of these results are doubtful; see the notes after them.", "values": {"band_gap_eV": 0.72, "gap_type": "indirect", "valence_top_at": "Γ", "conduction_bottom_at": "zone-boundary point k = (0.5, 0, 0.5)", "least_direct_gap_eV": 0.91, "least_direct_gap_at": "zone-boundary point k = (0.5, 0, 0.5)"}, "structure": {"cell": {"a": 5.19, "c": 14.754}, "sites": [["Ag", "3a", 0, 0, 0], ["Tc", "3b", 0, 0, 0.5], ["F", "18f", 0.017, 0.3064, 0.4258]], "relaxed_in": "r²SCAN", "starting_structure": "a guess, made by putting other elements into another crystal's structure, and relaxing or resizing it with learned potentials"}, "ground_state": {"method": "r²SCAN", "program": "dft", "energy_above_hull_meV_per_atom": 0, "band_gap_eV": 0.0, "magnetic_order": "ferromagnetic"}, "notes_on_the_results": {"notes": ["Both edges belong to the majority spin.", "HSE06's state is the lower of two that were found with the d or f orbitals filled differently, by 24 meV per atom.", "The structure was relaxed as a metal's, since r²SCAN leaves it no gap.", "The remaining notes are on the crystal's structure and ground state.", "Learned potentials relaxed some other structures of this formula and put them higher, and DFT didn't calculate them, so one may still be lower.", "The Tc ions lie on a symmetry axis and, by a rough count from the net moment, may have their d level partly filled. Uniform strains that split it led to no clearly lower state, but no run started from a Jahn–Teller distortion that alternates from ion to ion. So r²SCAN could have missed a gap that needs such a distortion, or an order of the orbitals or charges."]}, "run_times": {"this_property": ["HSE06 single point with band energies (8 atoms, 196 k-points, bands at 7 k-points, spin-polarised): 4.3 min on 16 vCPUs (Intel Xeon).", "PBEsol+U single point, 3 runs (8 atoms, 25 k-points, spin-polarised): 2 to 14 s each on 4 vCPUs, summing to 27 s.", "PBEsol+U search for the lowest filling of the orbitals (8 atoms, 25 k-points, spin-polarised, light settings): 12 s on 4 vCPUs (AMD EPYC).", "PBEsol+U single point, 3 runs (8 atoms, 25 k-points, spin-polarised): 3 to 7 s each on 4 vCPUs, summing to 16 s.", "HSE06 single point with band energies, 2 runs (8 atoms, 196 k-points, bands at 7 k-points, spin-polarised): 85 s to 2.7 min each on 16 vCPUs (Intel Xeon).", "Together these used 2.3 vCPU-hours."]}}